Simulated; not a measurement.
{"formula": "Ba4P", "space_group": "Fdd2", "property": "orbital make-up of the electronic states", "method": {"name": "r²SCAN+rVV10, with Löwdin's projections of the states", "program": "our DFT code", "known_error": "In our tests on 61 crystals, our DFT code and VASP agreed within 0.05 eV on a centre and 1 point on a share nine times in ten, but another choice of orbitals often changes a share by 10 to 60% of itself, and typically moves a centre by 0.1 eV, or by 0.3 for an early metal's d and 0.7 for a metal's p."}, "notes": ["Our DFT code projects the states on free atoms' orbitals, made orthogonal by Löwdin's method, and our own script averages over energy, so counts and shares are approximate.", "A shell's centre is the mean energy of the middle 80% of its filled states, over all its element's atoms, and its marks are the means around their 10% and 90% points. Its count includes its share of the bonds, so a formally empty shell has one too.", "Energies are from the Fermi level, and states are counted down to −17 eV. A shell may have gaps between its marks, so its centre is a mean and needn't be a level. Weight in a distant band can pull a mark far out, and the centre too.", "Densities of states are of both spins, and are converged to about 5%, except beside narrow peaks and in dips. Those at the Fermi level are averaged over about 0.1 eV, so beside a steep edge they take in its tail.", "The rest of the states lies in shells that aren't named, such as most elements' outer s, or in no orbital, as between the atoms. Most metals' empty p shells aren't projected on, so their neighbours' counts and shares take in part of that weight.", "The empty d shell of Ba is projected on for the shares, and not for the counts.", "The d shell of Ba is wide enough to take in part of the neighbours' states, so its weight at the Fermi level can be too high.", "These states are calculated without spin–orbit coupling, which would split Ba 5p."], "caution": "The crystal's structure or ground state is in some doubt; see the notes after the results.", "structure": {"cell": {"a": 15.191, "b": 15.409, "c": 9.171}, "sites": [["Ba", "16b", 0.1228, 0.0892, 0], ["Ba", "16b", 0.1184, 0.0882, 0.4862], ["P", "8a", 0, 0, 0.2279]], "relaxed_in": "r²SCAN+rVV10", "starting_structure": "a calculated one from the Alexandria database"}, "values": {"filled_shells": {"Ba 5p": {"electrons_per_atom": 6.0, "centre_eV": -14.55, "lower_mark_eV": -14.8, "upper_mark_eV": -14.3}, "P 3p": {"electrons_per_atom": 5.0, "centre_eV": -2.18, "lower_mark_eV": -2.7, "upper_mark_eV": -1.4}}, "states_at_the_fermi_level_per_eV_per_atom": 0.25, "mean_states_per_eV_per_atom_in_ranges_from_the_fermi_level": {"−1.5 to 0 eV": 0.64, "−0.3 to 0 eV": 0.56, "0 to 0.3 eV": 0.79, "0 to 1.5 eV": 1.44}, "shares_at_the_fermi_level_percent": {"Ba 5d": 76, "P 3p": 4, "the rest": 20}, "states_at_the_fermi_level_per_eV_per_atom_of_its_element": {"Ba 5d": 0.24, "P 3p": 0.044}}, "ground_state": {"method": "r²SCAN+rVV10", "program": "our DFT code", "energy_above_hull_meV_per_atom": 43, "magnetic_order": "ferromagnetic", "kind_of_order_is_decided_in_this_method": false}, "notes_on_the_results": {"notes": ["Within 1.5 eV of the Fermi level the density of states, per eV and atom and averaged over about 0.1 eV, is highest (2.19) at +0.75 eV. It stays above half of that from +0.23 to +1.13 eV. Within 1.5 eV of the Fermi level it is lowest (0.18) at the lower end of that range.", "The remaining notes are on the crystal's structure and ground state.", "DFT often gives a metal weak moments that the real one lacks, so this one's may not be real."]}, "run_times": {"this_property": ["Our DFT code, r²SCAN+rVV10 single point with density of states, 2 runs (10 atoms, 5×5×5 k-mesh, 10×10×10 k-mesh for the density of states, spin-polarised): 8.9 to 10 min each on 16 vCPUs (AMD EPYC).", "Of these, the runs added for the analysis of the shells (methods run: r²SCAN+rVV10) used 2.8 vCPU-hours.", "Of these, the runs added for the analysis of the Fermi level (methods run: r²SCAN+rVV10) used 2.4 vCPU-hours.", "A calculation may also rest on runs that weren't added for it."]}}